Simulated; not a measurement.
{"subject": "Diffusion of Be along the Σ5 (210)[001] symmetric tilt boundary of Ir (fcc)", "series": ["Solutes and the host's own atoms diffusing along the Σ5 (210)[001] symmetric tilt boundary of Ir (fcc), in which the moving element changes", "Diffusion of Be along grain boundaries of Ir (fcc), in which the boundary changes", "Diffusion of Be along the Σ5 (210)[001] symmetric tilt boundary of metals, in which the host changes"], "method": "Plane-wave PAW r²SCAN, at a cutoff of 570 eV, with no spin–orbit coupling, zero-point energy, tunnelling or entropy. The periodic cell has 150 sites and one defect, 8.6 Å from its images. Its size is fixed, as are the atoms at its second boundary, 13.3 Å away. The perfect crystal's cell has 108 sites, and meshes that are about as dense. A learned potential proposed the defect's forms and the hops between them, some of several atoms at once, within about 4.5 Å of the boundary. An optimiser of ours then relaxed on r²SCAN's forces the forms that might be lowest, and the forms and saddles of the lowest routes, aiming at 0.03 eV/Å, on 5 k-points and with a Gaussian smearing of 0.25 eV. Those runs had no spin. Hops in which atoms pass from site to site in a ring round the cell were left out. Each relaxed hop was traced from end to end, in steps that move no atom by more than about 1 Å, so a short one may have no points but its ends and its top. No frequencies were calculated. Each energy is a single point on 25 k-points, with a search for lower electronic states, extrapolated from a smearing of 0.15 eV. There the program solves a few k-points and interpolates to the rest, and the search's trials take a coarser mesh. The other methods are such single points on r²SCAN's deciding structures, on 25 k-points, scaled to their own volume of Ir: PBEsol (330 eV, lengths × 0.9959) and RPBE (330 eV, lengths × 1.011). Lengths, charges and moments are r²SCAN's. A route is a chain of hops that carries Be on without end, at least partly along the named direction, and its migration barrier is its highest point over that defect's lowest form. A guest and its vacancy or extra atom travel together, within about half the cell's width, so routes on which they part are left out. Each activation energy counts from the lowest state in its own cell, so where the boundary binds the mover it can have a higher one than the crystal and still carry more. An activation energy adds the cost of forming that defect from the lowest state of Be in the same cell, with the host's atoms taken from or given to the perfect crystal.", "known_errors": "In random cases without a gap, a second search, twice as hard and on another potential, changed the easiest direction's value by 0.03 eV on average (2% of the mean value), and by over 0.1 eV in 4 of 32, and the other direction's by 0.02 eV on average (1% of the mean value), and by over 0.1 eV in 3 of 32. In tests, mostly of metals' grain boundaries, a new search in a cell of about twice the area changed the easiest direction's value by 0.15 eV on average (8% of the mean value), and by over 0.1 eV in 7 of 12, and the other direction's by 0.13 eV on average (6% of the mean value), and by over 0.1 eV in 3 of 11. One ordered boundary or interface at 0 K isn't a real one, which is more disordered and has many routes.", "lab_check": "This sort missed its lab check, of activation energies in metals. Differences between guests in one metal were off by 0.41 eV, or 148% of their measured size. Differences between metals' self-diffusion were off by 0.50 eV, or 54% of their measured size. Most guests' measurements are of the triple product, which includes segregation, and were compared with the route's top over the guest in the perfect crystal. The median of three of our higher-energy boundaries stood for a polycrystal. Each was taken in its easiest direction, though a real polycrystal needs the harder ones too.", "clean_boundary": {"method": "r²SCAN", "crystal": "fcc", "sigma": 5, "disorientation_deg": 36.87, "energy_J_m2": 1.634, "excess_volume_A": 0.4, "work_of_separation_J_m2": 5.07, "roomiest_hole_radius_A": 2.25, "roomiest_hole_radius_in_the_bulk_A": 1.92, "repeat_in_coincidence_cells": 1, "found_by": "A search of 5,099 trials on interatomic potentials, ranked by the learned PET-MAD, varied the grains' slide, the boundary's number of atoms and its repeat, at the crystal's composition. r²SCAN relaxed the lowest candidates, and this is the lowest of those that ended soundly, or the simplest that ties with it."}, "in_the_perfect_crystal": [{"defect": "Be on a site", "searched": {"PET-MAD": {"starts": 5, "forms": 1}, "r²SCAN": {"forms": 1}}, "forms": [{"form": "A", "Be": {"neighbours_A": {"Ir": [2.68, 2.68, 2.68, 2.68, 2.69, 2.69, 2.69, 2.69, 2.69, 2.69, 2.69, 2.69]}, "next_atom_beyond_those_A": 3.82, "Voronoi_volume_A3": 13.7, "from_the_nearest_Ir_site_A": 0.0, "Bader_charge_e": 1.63}, "over_the_lowest_form_eV": {"r²SCAN": 0.0}}], "lowest_form_over_the_lowest_state_of_Be_here_eV": {"r²SCAN": 0.0, "PBEsol": 0.0, "RPBE": 0.0}}, {"defect": "Be in place of Ir, with one Ir vacancy", "searched": {"PET-MAD": {"starts": 20, "forms": 6, "paths": 10}, "r²SCAN": {"forms": 4, "paths": 2}}, "forms": [{"form": "A", "Be": {"neighbours_A": {"Ir": [2.58, 2.62, 2.62, 2.62, 2.62, 2.69, 2.69, 2.76, 2.76, 2.76, 2.76, 2.86]}, "next_atom_beyond_those_A": 3.72, "Voronoi_volume_A3": 13.8, "from_the_nearest_Ir_site_A": 0.15, "Bader_charge_e": 1.63}, "emptiest_Ir_site_before_it_was_emptied": {"neighbours_A": {"Ir": [2.72, 2.72, 2.72, 2.72, 2.72, 2.72, 2.72, 2.72, 2.72, 2.72, 2.72, 2.72]}, "next_atom_beyond_those_A": 3.84, "Voronoi_volume_A3": 14.2}, "nearest_atom_to_that_site_now_A": 2.68, "Be_to_that_A": 5.29, "over_the_lowest_form_eV": {"r²SCAN": 0.0}}, {"form": "B", "Be": {"neighbours_A": {"Ir": [2.66, 2.66, 2.66, 2.67, 2.67, 2.69, 2.69, 2.69, 2.69, 2.71, 2.74, 2.74]}, "next_atom_beyond_those_A": 3.81, "Voronoi_volume_A3": 13.7, "from_the_nearest_Ir_site_A": 0.03, "Bader_charge_e": 1.63}, "emptiest_Ir_site_before_it_was_emptied": {"neighbours_A": {"Ir": [2.72, 2.72, 2.72, 2.72, 2.72, 2.72, 2.72, 2.72, 2.72, 2.72, 2.72, 2.72]}, "next_atom_beyond_those_A": 3.84, "Voronoi_volume_A3": 14.2}, "nearest_atom_to_that_site_now_A": 2.67, "Be_to_that_A": 4.74, "over_the_lowest_form_eV": {"r²SCAN": 0.06}}, {"form": "C", "Be": {"neighbours_A": {"Ir": [2.65, 2.66, 2.66, 2.66, 2.66, 2.66, 2.71, 2.71, 2.71, 2.71, 2.73]}, "next_atom_beyond_those_A": 3.76, "Voronoi_volume_A3": 14.8, "from_the_nearest_Ir_site_A": 0.05, "Bader_charge_e": 1.61}, "emptiest_Ir_site_before_it_was_emptied": {"neighbours_A": {"Ir": [2.72, 2.72, 2.72, 2.72, 2.72, 2.72, 2.72, 2.72, 2.72, 2.72, 2.72, 2.72]}, "next_atom_beyond_those_A": 3.84, "Voronoi_volume_A3": 14.2}, "nearest_atom_to_that_site_now_A": 2.66, "Be_to_that_A": 2.67, "over_the_lowest_form_eV": {"r²SCAN": 0.21}}], "lowest_form_over_the_lowest_state_of_Be_here_eV": {"r²SCAN": 1.66, "PBEsol": 1.91, "RPBE": 1.57}, "main_hops": [{"hop": 1, "between_forms": ["C", "C"], "atoms_that_move_A": [["Be", 2.63]], "Be_at_the_top": {"neighbours_A": {"Ir": [2.33, 2.33, 2.33, 2.33]}, "next_atom_beyond_those_A": 2.98, "Voronoi_volume_A3": 16.7, "Bader_charge_e": 1.64}, "top_over_its_two_ends_eV": {"r²SCAN": [0.07, 0.07]}, "top_over_the_lowest_form_eV": {"r²SCAN": 0.28}}, {"hop": 2, "between_forms": ["C", "C"], "atoms_that_move_A": [["Ir", 2.63]], "Ir_at_the_top": {"neighbours_A": {"Be": [2.24], "Ir": [2.44, 2.54, 2.65, 2.65, 2.85]}, "next_atom_beyond_those_A": 3.15, "Voronoi_volume_A3": 17.5, "Bader_charge_e": -0.36}, "top_over_its_two_ends_eV": {"r²SCAN": [1.64, 1.64]}, "top_over_the_lowest_form_eV": {"r²SCAN": 1.85}}], "lowest_route_in_any_direction": {"hops_in_a_repeat": 4, "repeat_A": 2.72, "highest_hop": 2, "migration_barrier_eV": {"r²SCAN": 1.85, "PBEsol": 1.95, "RPBE": 1.72}}}, {"defect": "Be as an interstitial, or on a site beside an interstitial Ir atom", "not_calculated": "The learned potential put this defect's forms, and any routes that it found, over 1 eV above another's."}], "at_the_boundary": [{"defect": "Be on a site", "searched": {"PET-MAD": {"starts": 26, "forms": 10}, "r²SCAN": {"forms": 5}}, "forms": [{"form": "A", "Be": {"height_A": 1.33, "neighbours_A": {"Ir": [2.32, 2.46, 2.49, 2.49, 2.64, 2.64, 2.67, 2.73, 2.94, 2.94]}, "next_atom_beyond_those_A": 3.58, "Voronoi_volume_A3": 13.9, "from_the_nearest_Ir_site_A": 0.11, "Bader_charge_e": 1.61}, "over_the_lowest_form_eV": {"r²SCAN": 0.0}}], "lowest_form_over_the_lowest_state_of_Be_here_eV": {"r²SCAN": 0.51, "PBEsol": 0.56, "RPBE": 0.51}}, {"defect": "Be in place of Ir, with one Ir vacancy", "not_calculated": "The learned potential put this defect's forms, and any routes that it found, over 1 eV above another's."}, {"defect": "Be as an interstitial, or on a site beside an interstitial Ir atom", "searched": {"PET-MAD": {"starts": 147, "forms": 36, "paths": 390}, "r²SCAN": {"forms": 4, "paths": 5, "further_tops_looked_at": 4}}, "forms": [{"form": "A", "Be": {"height_A": 0.03, "neighbours_A": {"Ir": [2.23, 2.24, 2.4, 2.4, 2.4, 2.41, 2.41, 2.72, 2.72]}, "next_atom_beyond_those_A": 3.17, "Voronoi_volume_A3": 11.2, "from_the_nearest_Ir_site_A": 2.16, "Bader_charge_e": 1.63}, "over_the_lowest_form_eV": {"r²SCAN": 0.0}}, {"form": "B", "Be": {"height_A": 0.03, "neighbours_A": {"Ir": [2.19, 2.2, 2.34, 2.47, 2.47, 2.48, 2.48, 2.58, 2.58]}, "next_atom_beyond_those_A": 3.27, "Voronoi_volume_A3": 11.3, "from_the_nearest_Ir_site_A": 2.08, "Bader_charge_e": 1.63}, "host_atoms_well_off_their_sites": 2, "over_the_lowest_form_eV": {"r²SCAN": 1.66}}, {"form": "C", "Be": {"height_A": 1.35, "neighbours_A": {"Ir": [2.31, 2.35, 2.41, 2.5, 2.56, 2.61, 2.62, 2.81]}, "next_atom_beyond_those_A": 2.95, "Voronoi_volume_A3": 13.4, "from_the_nearest_Ir_site_A": 0.23, "Bader_charge_e": 1.62}, "Ir_atom_farthest_off_a_site": {"height_A": 0.25, "neighbours_A": {"Be": [2.35], "Ir": [2.35, 2.49, 2.49, 2.57, 2.58, 2.61, 2.72, 2.84, 2.87]}, "next_atom_beyond_those_A": 3.37, "Voronoi_volume_A3": 12.8, "from_the_nearest_Ir_site_A": 2.02}, "Be_to_that_A": 2.35, "host_atoms_well_off_their_sites": 1, "over_the_lowest_form_eV": {"r²SCAN": 1.91}}], "lowest_form_over_the_lowest_state_of_Be_here_eV": {"r²SCAN": 0.0, "PBEsol": 0.0, "RPBE": 0.0}, "main_hops": [{"hop": 1, "between_forms": ["C", "one that isn't listed"], "atoms_that_move_A": [["Be", 1.92], ["Ir", 1.61]], "Be_at_the_top": {"height_A": 1.1, "neighbours_A": {"Ir": [2.11, 2.2, 2.2, 2.49, 2.49, 2.53, 2.53]}, "next_atom_beyond_those_A": 3.09, "Voronoi_volume_A3": 12.4, "Bader_charge_e": 1.63}, "top_over_the_lowest_form_eV": {"r²SCAN": 2.27}}, {"hop": 2, "between_forms": ["A", "C"], "atoms_that_move_A": [["Be", 2.31], ["Ir", 2.1]], "Be_at_the_top": {"height_A": 0.74, "neighbours_A": {"Ir": [2.2, 2.27, 2.32, 2.36, 2.37, 2.59, 2.69]}, "next_atom_beyond_those_A": 3.08, "Voronoi_volume_A3": 12.7, "Bader_charge_e": 1.62}, "top_over_its_two_ends_eV": {"r²SCAN": [2.28, 0.36]}, "top_over_the_lowest_form_eV": {"r²SCAN": 2.28}}, {"hop": 3, "between_forms": ["B", "A"], "atoms_that_move_A": [["Ir", 1.74], ["Ir", 1.71]], "Ir_at_the_top": {"height_A": 1.16, "neighbours_A": {"Ir": [2.35, 2.56, 2.57, 2.63, 2.66, 2.71, 2.77, 2.8, 2.8]}, "next_atom_beyond_those_A": 3.36, "Voronoi_volume_A3": 15.6, "Bader_charge_e": 0.02}, "top_over_its_two_ends_eV": {"r²SCAN": [0.7, 2.36]}, "top_over_the_lowest_form_eV": {"r²SCAN": 2.36}}], "lowest_route_along_[001]": {"hops_in_a_repeat": 3, "repeat_A": {"[001]": 3.84, "[1-20]": 0.0}, "highest_hop": 2, "migration_barrier_eV": {"r²SCAN": 2.28, "PBEsol": 2.38, "RPBE": 2.1}}, "lowest_route_along_[1-20]": {"hops_in_a_repeat": 4, "repeat_A": {"[001]": 1.92, "[1-20]": 4.3}, "highest_hop": 3, "migration_barrier_eV": {"r²SCAN": 2.36, "PBEsol": 2.49, "RPBE": 2.16}}}], "result": {"in the perfect crystal": {"carried_in_r²SCAN_by": "Be in place of Ir, with one Ir vacancy", "activation_energy_eV": {"r²SCAN": 3.51, "PBEsol": 3.86, "RPBE": 3.29}}, "along [001]": {"carried_in_r²SCAN_by": "Be as an interstitial, or on a site beside an interstitial Ir atom", "activation_energy_eV": {"r²SCAN": 2.28, "PBEsol": 2.38, "RPBE": 2.1}}, "along [1-20]": {"carried_in_r²SCAN_by": "Be as an interstitial, or on a site beside an interstitial Ir atom", "activation_energy_eV": {"r²SCAN": 2.36, "PBEsol": 2.49, "RPBE": 2.16}}, "segregation_energy_eV_negative_if_bound": {"r²SCAN": -1.12, "PBEsol": -1.24, "RPBE": -1.09}, "easiest_top_over_the_lowest_state_in_the_perfect_crystal_eV": {"r²SCAN": 1.16, "PBEsol": 1.14, "RPBE": 1.02}, "easiest_direction_less_the_perfect_crystal_eV": {"r²SCAN": -1.24, "PBEsol": -1.48, "RPBE": -1.19}, "agreement": "The methods agree on the sign. In r²SCAN, PBEsol and RPBE the activation energy is lower along the boundary. They span 0.29 eV, or 20% of the largest.", "with_the_segregation_energy_counted": {"about": "That difference plus the segregation energy is the change in the activation energy of the flux of Be, while it's dilute and in equilibrium with the perfect crystal. A strongly bound one soon fills its sites, and then gains less.", "easiest_direction_less_the_perfect_crystal_eV": {"r²SCAN": -2.36, "PBEsol": -2.71, "RPBE": -2.27}, "agreement": "The methods agree on the sign. In r²SCAN, PBEsol and RPBE that flux has a lower activation energy along the boundary. They span 0.44 eV, or 16% of the largest."}, "log10_rates": {"about": "The common logarithm of (kT/h) exp(−E/kT), per second, with that activation energy as E. The prefactor is assumed, and entropies and correlation are left out, so it may be off by a few powers of ten.", "at_100_C": {"easiest direction": {"r²SCAN": -17.9, "PBEsol": -19.3, "RPBE": -15.5, "spread": 3.8}, "perfect crystal": {"r²SCAN": -34.5, "PBEsol": -39.2, "RPBE": -31.5, "spread": 7.7}}, "at_400_C": {"easiest direction": {"r²SCAN": -3.9, "PBEsol": -4.7, "RPBE": -2.6, "spread": 2.1}, "perfect crystal": {"r²SCAN": -13.1, "PBEsol": -15.8, "RPBE": -11.5, "spread": 4.3}}}}, "structures": {"of": "Be as an interstitial, or on a site beside an interstitial Ir atom, at the boundary, relaxed in r²SCAN", "cell_A": [[9.6125, 4.2988, 0.0], [0.0, 8.5976, 0.0], [0.0, 0.0, 26.6006]], "boundary_at_z_A": 13.3, "symbols": "Ir Ir Ir Ir Ir Ir Ir Ir Ir Ir Ir Ir Ir Ir Ir Ir Ir Ir Ir Ir Ir Ir Ir Ir Ir Ir Ir Ir Ir Ir Ir Ir Ir Ir Ir Ir Ir Ir Ir Ir Ir Ir Ir Ir Ir Ir Ir Ir Ir Ir Ir Ir Ir Ir Ir Ir Ir Ir Ir Ir Ir Ir Ir Ir Ir Ir Ir Ir Ir Ir Ir Ir Ir Ir Ir Ir Ir Ir Ir Ir Ir Ir Ir Ir Ir Ir Ir Ir Ir Ir Ir Ir Ir Ir Ir Ir Ir Ir Ir Ir Ir Ir Ir Ir Ir Ir Ir Ir Ir Ir Ir Ir Ir Ir Ir Ir Ir Ir Ir Ir Ir Ir Ir Ir Ir Ir Ir Ir Ir Ir Ir Ir Ir Ir Ir Ir Ir Ir Ir Ir Ir Ir Ir Ir Ir Ir Ir Ir Ir Ir Be", "lowest_form_A": [[3.84, 0.48, 1.17], [3.84, 3.02, 1.84], [3.84, 3.0, 24.7], [3.84, 0.45, 25.37], [1.92, 2.21, 26.58], [5.77, 4.78, 1.17], [5.77, 7.32, 1.84], [5.77, 7.3, 24.7], [5.77, 4.75, 25.37], [3.84, 6.51, 26.58], [7.69, 9.08, 1.17], [7.69, 11.62, 1.84], [7.69, 11.59, 24.7], [7.69, 9.05, 25.37], [5.77, 10.81, 26.58], [9.61, 4.78, 1.17], [9.61, 7.32, 1.84], [9.61, 7.3, 24.7], [9.61, 4.75, 25.37], [7.69, 6.51, 26.58], [11.54, 9.08, 1.17], [11.54, 11.62, 1.84], [11.54, 11.59, 24.7], [11.54, 9.05, 25.37], [9.61, 10.81, 26.58], [1.92, 1.3, 2.74], [1.92, 3.86, 3.64], [3.84, 2.16, 4.45], [1.92, 0.44, 5.32], [1.92, 3.02, 6.22], [3.85, 1.31, 7.0], [3.85, 3.89, 7.9], [1.92, 2.17, 8.78], [3.85, 0.47, 9.58], [3.85, 3.02, 10.47], [1.92, 1.3, 11.39], [1.89, 3.83, 12.05], [3.85, 2.09, 13.28], [1.92, 1.28, 15.16], [3.85, 3.0, 16.07], [3.85, 0.44, 16.95], [1.92, 2.14, 17.76], [3.85, 3.87, 18.64], [3.84, 1.28, 19.54], [1.92, 2.99, 20.32], [1.92, 0.41, 21.22], [3.85, 2.13, 22.09], [1.92, 3.83, 22.9], [1.92, 1.28, 23.8], [3.84, 5.6, 2.74], [3.84, 8.16, 3.64], [5.77, 6.46, 4.44], [3.84, 4.73, 5.32], [3.85, 7.32, 6.2], [5.77, 5.61, 7.0], [5.77, 8.19, 7.9], [3.85, 6.47, 8.74], [5.77, 4.76, 9.58], [5.76, 7.32, 10.47], [3.84, 5.63, 11.34], [3.85, 8.15, 12.06], [5.79, 6.4, 13.27], [3.85, 8.13, 14.48], [3.85, 5.61, 15.21], [5.77, 7.3, 16.07], [5.77, 4.74, 16.96], [3.85, 6.45, 17.8], [5.77, 8.17, 18.64], [5.77, 5.58, 19.54], [3.85, 7.3, 20.34], [3.84, 4.71, 21.22], [5.77, 6.43, 22.1], [3.84, 8.13, 22.9], [3.84, 5.58, 23.8], [5.77, 9.9, 2.74], [5.77, 12.46, 3.64], [7.69, 10.76, 4.45], [5.77, 9.03, 5.32], [5.77, 11.61, 6.22], [7.69, 9.91, 7.0], [7.69, 12.49, 7.9], [5.77, 10.76, 8.78], [7.69, 9.06, 9.59], [7.71, 11.61, 10.46], [5.77, 9.89, 11.39], [5.8, 12.43, 12.05], [7.68, 10.7, 13.27], [5.8, 12.41, 14.49], [5.77, 9.88, 15.16], [7.71, 11.6, 16.08], [7.69, 9.04, 16.95], [5.77, 10.74, 17.76], [7.69, 12.47, 18.64], [7.69, 9.88, 19.54], [5.77, 11.59, 20.32], [5.77, 9.01, 21.22], [7.69, 10.73, 22.09], [5.77, 12.43, 22.9], [5.77, 9.88, 23.8], [7.69, 5.6, 2.74], [7.69, 8.16, 3.64], [9.61, 6.46, 4.45], [7.69, 4.73, 5.32], [7.69, 7.32, 6.22], [9.61, 5.61, 7.0], [9.61, 8.19, 7.9], [7.69, 6.46, 8.77], [9.62, 4.76, 9.59], [9.6, 7.32, 10.46], [7.7, 5.6, 11.39], [7.69, 8.14, 12.06], [9.62, 6.4, 13.27], [7.69, 8.12, 14.48], [7.7, 5.58, 15.15], [9.6, 7.3, 16.08], [9.62, 4.74, 16.95], [7.69, 6.44, 17.77], [9.61, 8.17, 18.64], [9.61, 5.58, 19.54], [7.69, 7.29, 20.32], [7.69, 4.71, 21.22], [9.61, 6.43, 22.09], [7.69, 8.13, 22.9], [7.69, 5.58, 23.8], [9.61, 9.9, 2.74], [9.61, 12.46, 3.64], [11.54, 10.76, 4.44], [9.61, 9.03, 5.32], [9.62, 11.61, 6.22], [11.54, 9.91, 7.0], [11.54, 12.49, 7.9], [9.62, 10.76, 8.77], [11.54, 9.06, 9.58], [11.54, 11.62, 10.47], [9.61, 9.9, 11.39], [9.62, 12.44, 12.06], [11.52, 10.7, 13.27], [9.62, 12.42, 14.48], [9.61, 9.88, 15.15], [11.54, 11.6, 16.07], [11.54, 9.04, 16.96], [9.62, 10.74, 17.77], [11.54, 12.47, 18.64], [11.54, 9.88, 19.54], [9.62, 11.59, 20.32], [9.61, 9.01, 21.22], [11.54, 10.73, 22.1], [9.61, 12.43, 22.9], [9.61, 9.87, 23.8], [1.89, 3.81, 14.49], [3.85, 4.5, 13.27]], "top_of_the_easiest_route_A": [[3.84, 0.48, 1.17], [3.84, 3.02, 1.84], [3.84, 3.0, 24.7], [3.84, 0.45, 25.37], [1.92, 2.21, 26.58], [5.77, 4.78, 1.17], [5.77, 7.32, 1.84], [5.77, 7.3, 24.7], [5.77, 4.75, 25.37], [3.84, 6.51, 26.58], [7.69, 9.08, 1.17], [7.69, 11.62, 1.84], [7.69, 11.59, 24.7], [7.69, 9.05, 25.37], [5.77, 10.81, 26.58], [9.61, 4.78, 1.17], [9.61, 7.32, 1.84], [9.61, 7.3, 24.7], [9.61, 4.75, 25.37], [7.69, 6.51, 26.58], [11.54, 9.08, 1.17], [11.54, 11.62, 1.84], [11.54, 11.59, 24.7], [11.54, 9.05, 25.37], [9.61, 10.81, 26.58], [1.92, 1.31, 2.74], [1.9, 3.88, 3.64], [3.82, 2.19, 4.45], [1.9, 0.47, 5.32], [1.89, 3.07, 6.23], [3.81, 1.36, 7.0], [3.8, 3.95, 7.92], [1.89, 2.25, 8.81], [3.79, 0.56, 9.6], [3.78, 3.09, 10.48], [1.84, 1.48, 11.47], [0.81, 3.95, 12.55], [3.93, 2.02, 13.39], [1.98, 1.2, 15.18], [3.95, 2.89, 16.11], [3.89, 0.35, 16.96], [1.97, 2.07, 17.77], [3.88, 3.8, 18.66], [3.88, 1.23, 19.54], [1.96, 2.94, 20.33], [1.95, 0.37, 21.22], [3.86, 2.1, 22.1], [1.94, 3.81, 22.91], [1.93, 1.26, 23.8], [3.83, 5.61, 2.74], [3.82, 8.18, 3.64], [5.74, 6.48, 4.44], [3.82, 4.77, 5.32], [3.81, 7.36, 6.21], [5.72, 5.66, 7.0], [5.72, 8.25, 7.9], [3.8, 6.54, 8.77], [5.7, 4.85, 9.58], [5.74, 7.42, 10.47], [3.85, 5.75, 11.34], [3.77, 8.26, 12.08], [5.81, 6.37, 13.34], [3.92, 8.02, 14.49], [3.93, 5.52, 15.18], [5.82, 7.22, 16.08], [5.8, 4.65, 16.98], [3.9, 6.36, 17.78], [5.81, 8.1, 18.64], [5.81, 5.52, 19.54], [3.88, 7.24, 20.32], [3.87, 4.67, 21.23], [5.79, 6.4, 22.1], [3.86, 8.11, 22.9], [3.85, 5.56, 23.8], [5.76, 9.91, 2.74], [5.75, 12.48, 3.64], [7.67, 10.78, 4.44], [5.74, 9.07, 5.31], [5.73, 11.67, 6.21], [7.65, 9.97, 7.0], [7.65, 12.56, 7.89], [5.72, 10.84, 8.76], [7.62, 9.15, 9.56], [7.6, 11.72, 10.43], [5.73, 9.96, 11.4], [5.72, 12.53, 12.07], [7.69, 10.71, 13.32], [5.84, 12.34, 14.5], [5.84, 9.8, 15.18], [7.75, 11.5, 16.06], [7.76, 8.95, 16.94], [5.84, 10.65, 17.8], [7.74, 12.39, 18.65], [7.73, 9.82, 19.54], [5.8, 11.54, 20.33], [5.79, 8.97, 21.23], [7.71, 10.7, 22.1], [5.78, 12.41, 22.9], [5.78, 9.86, 23.8], [7.68, 5.62, 2.74], [7.67, 8.18, 3.64], [9.59, 6.49, 4.44], [7.66, 4.77, 5.31], [7.65, 7.36, 6.21], [9.58, 5.66, 6.99], [9.58, 8.25, 7.89], [7.62, 6.53, 8.75], [9.57, 4.84, 9.58], [9.53, 7.36, 10.36], [7.63, 5.67, 11.39], [7.64, 8.24, 12.05], [9.49, 6.1, 13.43], [7.73, 7.99, 14.48], [7.7, 5.48, 15.22], [9.66, 7.2, 16.06], [9.66, 4.66, 16.95], [7.74, 6.36, 17.78], [9.65, 8.11, 18.65], [9.65, 5.52, 19.54], [7.72, 7.24, 20.33], [7.71, 4.67, 21.23], [9.63, 6.4, 22.1], [7.71, 8.11, 22.9], [7.7, 5.56, 23.8], [9.6, 9.91, 2.74], [9.6, 12.48, 3.63], [11.51, 10.78, 4.46], [9.58, 9.07, 5.32], [9.58, 11.67, 6.2], [11.49, 9.96, 7.03], [11.5, 12.56, 7.9], [9.57, 10.85, 8.76], [11.47, 9.14, 9.65], [11.49, 11.69, 10.5], [9.47, 10.08, 11.25], [9.5, 12.53, 12.06], [11.63, 10.65, 13.3], [9.69, 12.28, 14.49], [9.68, 9.72, 15.04], [11.59, 11.51, 16.06], [11.58, 8.96, 16.97], [9.66, 10.66, 17.76], [11.58, 12.39, 18.64], [11.57, 9.82, 19.54], [9.65, 11.54, 20.32], [9.64, 8.97, 21.22], [11.56, 10.7, 22.1], [9.63, 12.4, 22.9], [9.62, 9.86, 23.79], [2.12, 3.74, 14.56], [3.17, 4.04, 12.56]]}, "run_times": ["search for forms and paths on the learned potential PET-MAD, 14 runs (107 to 151 atoms): 2 to 1,695 s each on 8 vCPUs (AMD EPYC, Intel Xeon).", "search for forms and paths on the learned potential PET-MAD, 2 runs (149 to 151 atoms): 3,053 to 7,059 s each on 16 vCPUs (AMD EPYC).", "force constants on the learned potential PET-MAD, from which DFT's optimiser starts, 8 runs (150 to 151 atoms): 49 to 165 s each on 8 vCPUs (AMD EPYC, Intel Xeon).", "r²SCAN relaxations of forms, paths and saddles in the DFT code, 9 runs (150 to 151 atoms): 17 to 102 s each on one H100.", "r²SCAN single point, with a search for lower electronic states, in the DFT code, 13 runs (107 to 151 atoms): 40 to 87 s each on one H100.", "PBEsol stresses of the perfect crystal, for its lattice, in the DFT code (1 atoms): 5 s on 16 vCPUs (AMD EPYC).", "PBEsol single point, with a search for lower electronic states, in the DFT code, 4 runs (150 to 151 atoms): 24 to 28 s each on one H100.", "RPBE stresses of the perfect crystal, for its lattice, in the DFT code (1 atoms): 5 s on 16 vCPUs (AMD EPYC).", "RPBE single point, with a search for lower electronic states, in the DFT code, 4 runs (150 to 151 atoms): 25 to 27 s each on one H100.", "r²SCAN single point, with a search for lower electronic states, in the DFT code, 2 runs (108 to 150 atoms): 49 to 64 s each on one H200.", "PBEsol single point, with a search for lower electronic states, in the DFT code (150 atoms): 23 s on one H200.", "RPBE single point, with a search for lower electronic states, in the DFT code (150 atoms): 28 s on one H200.", "r²SCAN relaxations of forms, paths and saddles in the DFT code, 6 runs (107 to 108 atoms): 399 to 1,130 s each on 8 vCPUs (AMD EPYC 9755).", "PBEsol single point, with a search for lower electronic states, in the DFT code, 5 runs (107 to 108 atoms): 218 to 355 s each on 8 vCPUs (AMD EPYC, AMD EPYC 9755).", "RPBE single point, with a search for lower electronic states, in the DFT code, 5 runs (107 to 108 atoms): 235 to 429 s each on 8 vCPUs (AMD EPYC, AMD EPYC 9755)."]}